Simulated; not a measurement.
{"formula": "Ba2Cu2SbAs", "space_group": "P-6m2", "property": "optical response and colour of a metal", "method": {"name": "r²SCAN+rVV10", "program": "dft", "known_error": "In our tests on 21 metals, its reflectance near 633 nm missed the measured one by 4 percentage points in the median, but by 19 to 28 in copper, TiN and AuAl₂, and in an earlier test by 38 in VN."}, "notes": ["The spectrum is that of independent particles, without local fields or spin–orbit coupling. The free electrons' damping isn't calculated, but taken as 0.1 eV. The transitions between bands are smeared by 0.1 eV, and their lifetimes, which would smooth peaks and dips, are left out.", "A reflectance is a flat surface's at normal incidence, and the colour is that of its mirror reflection in daylight. They and ε are means over polarisations. The film is free-standing and has that mean ε, and the sunlight is AM1.5G. The sphere is far smaller than the wavelength, and a value for a range is a mean over photon energy. The dip is the lowest clear local minimum from 390 to 750 nm, and its place is only rough.", "r²SCAN+rVV10 puts the filled d bands of Cu too high, so any transitions from them begin too low, in a true metal by some tenths of an eV."], "caution": "Some of these results are doubtful; see the notes after them.", "values": {"unscreened_plasma_energy_of_free_electrons_eV": null, "polarisation_of_plasmon_and_onset": "none, as they are those of the mean ε", "lowest_plasmon_eV": null, "interband_onset_eV": null, "reflectance_percent": {"450 nm": 36, "550 nm": 42, "633 nm": 43, "650 nm": 44}, "permittivity_at_633_nm": {"ε1": 11, "ε2": 14}, "dip_in_reflectance": {"wavelength_nm": 410, "reflectance_percent": 32}, "interband_ε2": {"0.5 eV": 0.61, "0.75 eV": 0.38, "1 eV": 0.61, "1.25 eV": 3.4, "1.5 eV": 6.9, "2 eV": 13, "3 eV": 7.9, "5 eV": 7.6}, "colour_CIELAB": {"L*": 71, "a*": -3, "b*": 7, "C*": 8}, "sunlight_absorbed_by_an_opaque_piece_percent": 62, "daylight_through_a_10_nm_film_percent": 31, "width_of_hyperbolic_range_eV": 0.0, "absorption_of_a_small_sphere_in_water_um2_per_um3": {"400 to 700 nm": 14, "700 to 1350 nm": 1.4}, "mean_interband_ε2_from_800_to_2500_nm": 2.2}, "structure": {"cell": {"a": 4.45, "c": 9.359}, "sites": [["Ba", "2g", 0, 0, 0.2398], ["Cu", "1c", "1/3", "2/3", 0], ["Cu", "1f", "2/3", "1/3", 0.5], ["Sb", "1d", "1/3", "2/3", 0.5], ["As", "1e", "2/3", "1/3", 0]], "relaxed_in": "r²SCAN+rVV10", "starting_structure": "a calculated one from the Open Quantum Materials Database"}, "ground_state": {"method": "r²SCAN+rVV10", "program": "dft", "energy_above_hull_meV_per_atom": 17, "magnetic_order": "none"}, "notes_on_the_results": {"notes": ["In this method it is a semimetal, whose few free carriers depend on how the Fermi level is smeared. Their plasma energy comes out about 1.2 eV (1.4 across c and 0.7 along c), which is too rough to count as a value, and the plasmon gets none either.", "Up to 8 eV, the mean ε₂ of the transitions between bands has local peaks of 14 at 2.2 eV, 10 at 3.9 eV and 8.6 at 5.3 eV. It is already over 1 at 0.3 eV, the lowest energy that is looked at, so no onset is given. But it falls under 1 higher up. Counting only energies below 5 eV, it stays there longest from 0.47 eV, and that stretch ends at 1.06 eV.", "At 633 nm, depending on the polarisation, it reflects 45% across c and 39% along c, a contrast of 6 points.", "The absorption of a small sphere of it in water has no strong, clear peak between 0.5 and 5 eV, but rises to 48 μm² per μm³ by 5 eV. The sphere's plasmon needs ε₁ near −3.5 and a small ε₂.", "From 6.41 eV to 7.09 eV, ε₁ is negative for one polarisation and positive for another, and that is the widest of several such stretches. But to count as hyperbolic it has to be larger in size than ε₂ in both, and no such range is 0.05 eV wide. Within that stretch it comes nearest at 6.88 eV, where ε is −1.2 + 5.0i across c and 0.69 + 5.2i along c."]}, "run_times": {"this_property": ["r²SCAN+rVV10 single point with independent-particle optics (6 atoms, 500 k-points, 100 bands, k·p interpolation between the k-points): 76 s on 4 vCPUs (AMD EPYC)."]}}